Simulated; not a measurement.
{"film": "amorphous In–Hf–Zn oxide (In:Hf:Zn = 3:1:2)", "defect": "an oxygen vacancy", "series": "Oxygen vacancies in amorphous In–Hf–Zn oxide (In:Hf:Zn = 3:1:2), from site to site", "method": "Plane-wave PAW DFT in our DFT code, at the one k-point (¼, ¼, ¼) and at the film's own fixed lattice. r²SCAN found the structures, with the middle of a smooth cutoff at 330 eV in the searches and then at 540 eV. HSE06, DD-PBE0 and HISS are single points at those structures, at 510 eV. DD-PBE0 has 1/ε∞ = 0.251 of exact exchange, by the film's calculated ε∞, and HISS is a double range-separated hybrid. An even number of electrons was relaxed without spin, and then tested for a lower magnetic state in r²SCAN, but in the hybrids only at saddles with a narrow gap. \"HSE06, relaxed\" is no single point, but has each structure converged again in HSE06. At each charge DFT relaxed starting structures about the site, and for a full shell that stayed there a learned potential proposed more. The lowest form at the site was taken, which needn't be the lowest in the cell. Where hops were searched, it then settled, step by step, into any lower minimum that it reaches with its electrons kept, either over less than 0.2 eV or, if that minimum is no hop away, by a way no higher than its lowest hop. Values are for the settled form unless they say otherwise. A vacancy lies at that O site of the perfect film which is left over when all O are matched to those by the least movement, so it can move while trapped electrons stay on some of the same metals. An ionised one often settles at another site, and its main level then includes that move. Annealing, which wasn't done, would let an ionised one find lower sites and the glass close up further about it, and so raise its levels. Where no other start held two electrons, some moved metals or an O by 1 to 3 Å to make room for them, and how fast such a form arises is unknown. A formation energy has the Fermi level at the conduction edge, counts O from ½O₂ and H from ½H₂ at rest, and has Kumagai and Oba's correction for a charge's images. A level (q/q′) is the Fermi level at which those charges tie. Levels are counted from the same method's conduction edge in the perfect cell, with its atoms at rest, so a negative one is in the gap and a positive one in the band. That edge is at Γ, from a 2×2×2 mesh. Electrons that spread over more than a quarter of the atoms are the band's, and give no value. Atoms' shares and charges, lengths and harmonic wavenumbers are r²SCAN's. A free energy adds the ideal gas and three modes for each atom that comes or goes, and no other change in the film's vibrations or edges. To see whether the glass itself had relaxed, each full shell's form was undone, with any missing O put back in the best of up to 25 holes. A form one hop away wasn't, and may include such a gain. It's the end of one of the lowest few hops, and others may end lower. A metal counts as bonded to O and to H within 2.65 and 2.45 Å for In, 2.75 and 2.45 Å for Hf and 2.5 and 2.25 Å for Zn. A bond to O is broken or made if it passes that by 0.15 Å on both sides. Coordinates are in Å from the O, the vacant site, the H or the middle of two H.", "film's_making": "The film is modelled by 6 cubic and periodic cells of 145 atoms, with no surface and no hydrogen of their own. They're fully oxidised (In at +3, Hf at +4, Zn at +2), so no cation dopes them, and they have no carriers. A learned potential cooled each from a melt, at 30 K/ps from 1,900 to 700 K, at no pressure. Its cations began mixed at random, and cells so small can't show whether they would separate. 1 more of this film's cells was dropped for beginning to crystallise. r²SCAN relaxed the cells to zero pressure, though a cube keeps a shear stress, mostly of 1 to 2 GPa, and aged them: it put a vacancy (neutral, and +2) or a proton at each O, or a hydride beside each metal atom, relaxed, undid that and relaxed again, and kept forms that were over 0.04 eV lower with no O–O or metal–metal bond. A wider search can still find lower ones. A sputtered or ALD film isn't made so, and its structure may differ.", "known_errors": "A random sample of defects was repeated, across some tens of amorphous oxides of In or Sn with various other cations. At the same structures, 34 r²SCAN levels differed in VASP by 0.03 eV, and 70 formation energies by 0.05 (root mean squares; 2 and 4% of the gap). From each method's conduction edge, 136 levels lay on average 0.53 eV higher in r²SCAN than in the RPA with G₀W₀'s edge, and 0.38 higher in HSE06 (20 and 14% of G₀W₀'s gap). DD-PBE0's and HISS's differed from the RPA's by 2 and 4% of it (root mean squares), though their gaps are 19 and 23% wider. None of those was a one-electron level, or that of a hydroxyl's own search. The following tests are of the same methods in amorphous In–Ga–Zn oxides, and not in this film. At 34 sites r²SCAN's search was repeated with twice the effort and another seed. Of their 60 forms, 49 kept their energy within 0.05 eV. Seven came out lower, by up to 0.4 eV (about 30% of r²SCAN's gap), and four higher, by up to 0.75. Forms in five compositions were relaxed again in cells eight times as large, in r²SCAN at the lower cutoff and with no new search. Some bare vacancies then gave their electrons to the band, and fell by 0.4 to 1.5 eV (30% of r²SCAN's gap or more), so the small cell can hold forms that a film wouldn't. They were all three neutral ones whose filled level lay within 0.3 eV of the conduction edge, three of 13 from there to 0.7, and seven of nine at +1 within 0.6, but none of 13 deeper forms. With electrons kept at the defect, 39 levels moved by 0.05 eV (root mean square; 4% of that gap), and 81 formation energies by 0.06, but 20 others, in which more than five atoms move over 0.5 Å, by 0.18 (15%). Where the ionised vacancy barely stays at its site, how far it settles depends on the search. ", "lab_check": "Nothing that this method gives for defects in this film has been checked against measurements. Against six measured amorphous oxides with Sn or Mg, HSE06's gaps were on average 31% too narrow, and HISS's and DD-PBE0's 12 and 15% off (root mean squares). What follows is of the same method in oxides of In, Ga and Zn alone. We found no measured thermodynamic level or formation energy of this defect in an amorphous film, so those and their trends with composition are unchecked. In crystalline ZnO, each method makes the vacancy deep, with no stable +1 charge, as is observed. Its filled level's depth there was 32% (1.0 eV) less than its absorption peak's energy in HSE06, which misses our bar of 0.8 eV, and 9 to 11% less in DD-PBE0 and HISS. With no bar set, 53 neutral vacancies' filled levels in amorphous InGaZnO₄ were compared with the mean optical depths of states in two sorts of transistor, which were put down to vacancies only by comparison with DFT. On average HSE06's were 17 and 31% too shallow, DD-PBE0's 36 and 13% too deep, and HISS's within 15%. HSE06's gap of amorphous InGaZnO₄ is 21% under measured ones, and DD-PBE0's and HISS's are 8 to 9% over.", "cell": {"atoms": "In30 Hf10 Zn20 O85", "side_Å": 12.27, "film's_density_g/cm³": 7.16}, "site": "cell 4, site 89 (InHfZn2), an O that was chosen at random, apart from its cell's others", "that_O_in_the_perfect_film": {"its_metals_(and_how_many_O_each_has)": "Zn at 1.97 Å (4 O), Zn at 2.04 Å (5 O), In at 2.13 Å (5 O), Hf at 2.16 Å (7 O)", "Bader_charge_e": -1.32, "electron's_potential_energy_over_the_mean_at_O_eV": -0.13, "atoms_within_3.5_Å_xyz": "O 0.00 0.00 0.00; Zn 1.12 1.62 0.15; Zn -0.09 -0.10 2.04; In 0.67 -1.45 -1.41; Hf -2.12 0.03 -0.43; O -1.49 -1.43 -1.93; O -2.23 0.32 1.71; O 0.69 1.73 2.17; O -2.06 -2.00 0.40; O 1.87 -0.87 2.36; O -1.77 1.18 -2.30; O 1.92 1.19 -2.23; O 0.78 -3.25 -0.28; O 2.81 -1.51 -1.15; O 3.06 1.41 0.39; O -2.62 2.16 -0.11; O 0.59 3.32 -0.52"}, "cell's_gap_eV": {"r²SCAN": 1.33, "HSE06": 2.31, "DD-PBE0": 3.03, "HISS": 3.18, "HSE06, relaxed": 2.39}, "calculated_static_permittivity_in_the_correction": 17.2, "charges": [{"charge": "+2", "starting_structures": "30, of which 7 went to another place or bonding", "has_settled_at_another_O_site": {"its_metals_(and_how_many_O_each_has)": "In at 2.09 Å (6 O), Hf at 2.18 Å (7 O), In at 2.21 Å (5 O), Hf at 2.55 Å (7 O)", "Bader_charge_e": -1.3, "electron's_potential_energy_over_the_mean_at_O_eV": 0.58}, "from_the_chosen_site_Å": 2.82, "film's_change": {"furthest_move": "O by 2.82 Å", "move_over_0.5_Å": "2 O", "bonds_broken": "2 In–O, 1 Hf–O and 1 Zn–O", "bonds_made": "1 In–O and 3 Zn–O"}, "atoms_within_3.5_Å_xyz": "O -0.44 -0.57 1.97; O -0.35 2.09 -0.34; In 0.00 0.87 -2.03; Hf -0.70 1.47 1.63; O 2.02 0.07 -1.47; In 2.46 0.27 0.54; Hf -2.11 -1.37 1.00; O -2.21 -1.31 -1.03; O -0.57 -2.73 0.40; O 1.44 1.44 1.94; O -2.52 0.65 1.16; O -0.01 -0.99 -2.98; In -0.53 -2.66 -1.66; O 2.32 -1.65 1.53", "formation_energy_eV": {"r²SCAN": 2.58, "HSE06": 2.67, "DD-PBE0": 3.33, "HISS": 3.61, "HSE06, relaxed": 2.74}, "of_which_the_images'_correction_in_r²SCAN_eV": 0.36, "formation_energy_at_the_chosen_site,_before_it_settles_eV": {"r²SCAN": 4.4, "HSE06": 4.52, "DD-PBE0": 5.19, "HISS": 5.53, "HSE06, relaxed": 4.52}}, {"charge": "+1", "starting_structures": "5, of which 1 gave electrons to the conduction band", "trapped_electrons": {"of_the_highest_filled_level": "Zn with 4 O has 15% (and gains 0.23 e), In with 5 O has 14% (and gains 0.25 e), Zn with 4 O has 6% (and gains 0.11 e)", "closest_of_those_metals": "Zn–Zn at 2.76 Å, against 2.82 in the perfect film"}, "film's_change": {"furthest_move": "In by 0.78 Å", "move_over_0.5_Å": "1 In and 1 O", "bonds_broken": "2 In–O, 1 Hf–O and 2 Zn–O", "bonds_made": "1 In–O and 1 Zn–O"}, "trapped_electrons'_Kohn–Sham_level_eV": {"r²SCAN": -0.23, "HSE06": -0.65, "DD-PBE0": -1.31, "HISS": -1.07, "HSE06, relaxed": -0.75}, "formation_energy_eV": {"r²SCAN": 4.72, "HSE06": 4.75, "DD-PBE0": 5.1, "HISS": 5.58, "HSE06, relaxed": 4.79}, "of_which_the_images'_correction_in_r²SCAN_eV": 0.07}, {"charge": "0", "starting_structures": "34, of which 3 gave electrons to the conduction band", "trapped_electrons": {"of_the_highest_filled_level": "In with 4 O has 16% (and gains 0.64 e), Zn with 4 O has 16% (and gains 0.46 e), Zn with 4 O has 5% (and gains 0.12 e)", "closest_of_those_metals": "Zn–Zn at 2.74 Å, against 2.82 in the perfect film"}, "film's_change": {"furthest_move": "O by 0.37 Å", "bonds_broken": "2 Zn–O", "bonds_made": "1 Zn–O"}, "atoms_within_3.5_Å_xyz": "Zn 1.04 1.29 0.00; In 0.68 -1.20 -1.25; Zn -0.08 -0.10 2.08; Hf -2.23 0.01 -0.46; O -2.08 0.32 1.69; O 0.70 1.70 2.14; O -1.60 -1.40 -1.88; O -2.09 -1.96 0.43; O 1.81 -0.91 2.34; O -1.79 1.18 -2.29; O 0.58 3.09 -0.54; O 2.00 1.18 -2.26; O 0.74 -3.18 -0.35; O 3.02 1.42 0.36; O -2.67 2.15 -0.12", "trapped_electrons'_Kohn–Sham_level_eV": {"r²SCAN": -0.79, "HSE06": -1.4, "DD-PBE0": -2.08, "HISS": -1.91, "HSE06, relaxed": -1.43}, "formation_energy_eV": {"r²SCAN": 4.49, "HSE06": 4.31, "DD-PBE0": 4.32, "HISS": 4.84, "HSE06, relaxed": 4.31}, "a_lower_form_one_hop_away": {"hop": "the vacancy moves", "barrier_in_r²SCAN_eV": 1.23, "formation_energy_eV": {"r²SCAN": 3.58, "HSE06": 3.41, "DD-PBE0": 3.43, "HISS": 3.9, "HSE06, relaxed": 3.41}}}], "level_(+2/0)_from_the_conduction_edge_eV": {"r²SCAN": 0.96, "HSE06": 0.82, "DD-PBE0": 0.5, "HISS": 0.61, "HSE06, relaxed": 0.79}, "that_level_with_the_lower_forms_one_hop_away_eV": {"r²SCAN": 0.5, "HSE06": 0.37, "DD-PBE0": 0.05, "HISS": 0.14, "HSE06, relaxed": 0.33}, "stable_charge_at_the_conduction_edge,_before_any_hop": {"r²SCAN": "+2", "HSE06": "+2", "DD-PBE0": "+2", "HISS": "+2", "HSE06, relaxed": "+2"}, "those_methods_agree_on_it": true, "levels_with_every_charge_at_the_chosen_site_eV": {"(+2/0)": {"r²SCAN": 0.05, "HSE06": -0.11, "DD-PBE0": -0.43, "HISS": -0.35, "HSE06, relaxed": -0.11}, "(+2/+1)": {"r²SCAN": 0.32, "HSE06": 0.23, "DD-PBE0": -0.09, "HISS": 0.06, "HSE06, relaxed": 0.27}, "(+1/0)": {"r²SCAN": -0.22, "HSE06": -0.44, "DD-PBE0": -0.78, "HISS": -0.75, "HSE06, relaxed": -0.48}}, "correlation_energy_U_there,_the_second_electron's_level_less_the_first's_eV": {"r²SCAN": -0.55, "HSE06": -0.67, "DD-PBE0": -0.69, "HISS": -0.81, "HSE06, relaxed": -0.75}, "notes": ["At charge +1, in r²SCAN, the highest filled level lies over the conduction edge or within 0.6 eV of it, so in a larger cell the band may take its electrons."], "note_on_the_runs": "A run of rough relaxations has up to four, with the time of all and the steps of the longest.", "run_times": ["rough r²SCAN relaxations of a search, in our DFT code, 26 runs (144 to 145 atoms): 78 to 741 s each on 4 vCPUs (AMD EPYC, Intel Xeon).", "relaxations with a learned potential, and not DFT, 2 runs (144 atoms): 6 to 9 s each on one shared H100.", "r²SCAN relaxation and single point, in our DFT code, 5 runs (144 to 145 atoms): 274 to 758 s each on 8 vCPUs (Intel Xeon).", "single points in HSE06, DD-PBE0, HISS, with the search for lower states, in our DFT code, 5 runs (144 to 145 atoms): 43 to 103 s each on one H100.", "HSE06 relaxation and single point, in our DFT code, 5 runs (144 to 145 atoms): 23 to 43 s each on one H100.", "the molecule O₂ in each method, in our DFT code (2 atoms): 559 s on 8 vCPUs (Intel Xeon).", "r²SCAN force constants by finite differences, in our DFT code (145 atoms): 646 s on 8 vCPUs (Intel Xeon).", "single points in r²SCAN, HSE06, DD-PBE0, HISS, with the search for lower states, in our DFT code (145 atoms): 110 s on one H100.", "single points in HSE06, with the search for lower states, in our DFT code (145 atoms): 35 s on one H100."]}